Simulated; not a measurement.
{"formula": "Cu2CdSiS4", "space_group": "Pmn2_1", "property": "relaxed structure and formation energy", "method": {"name": "r²SCAN", "program": "dft", "known_error": "On compounds other than oxides and halides in our tests, it missed measured formation enthalpies by 0.06 eV per atom and volumes by 1.6% on average. Its competing phases and elements may have used one too. Put on one zero, their energies agreed within 0.13 meV per atom in nine of ten, but about one magnetic run in fifty ended in another state."}, "notes": ["A learned potential took the relaxation's first steps, and DFT finished it. No distortion of lower symmetry was looked for, except any that an order of spins or orbitals brings, so the crystal may be unstable against one.", "The hull is built from a list of measured and predicted phases of these elements, in the same method. Most of those were relaxed by a learned potential and then loosely by DFT, which in a few left the potential's cell as it was.", "In our tests the cohesive energies of 22 transition metals missed by 0.4 eV per atom on average, and a compound carries its elements' errors in proportion.", "A label such as S1 counts that element's sites, in the structure's order.", "The formation energy is relative to fcc Cu, hcp Cd, diamond Si and orthorhombic S₈.", "Our list of phases has no other structure of this formula, so none was compared.", "r²SCAN puts Cu's and Ag's filled d levels too high, so such a compound's gap is typically 0.6 to 1.1 eV too narrow, and can close."], "values": {"formation_energy_eV_per_atom": -0.641, "energy_above_hull_meV_per_atom": 0, "cohesive_energy_eV_per_atom": 3.81, "band_gap_eV": 1.44, "gap_is_direct": true, "least_direct_gap_eV": 1.44, "density_g_per_cm3": 4.3, "volume_Å3_per_atom": 19.11, "magnetic_order": "none", "dimensions_of_bonding": 3, "is_polar": true, "nearest_neighbours_Å": {"Si–S": 2.14, "Cu–S": 2.29, "Cd–S": 2.54}, "neighbours": {"Cu": "4 S at 2.29 to 2.32 Å [CuS₄ tetrahedron, angles 102 to 114°]", "Cd": "4 S (2 at 2.54 and 2 at 2.56 Å) [CdS₄ tetrahedron]", "Si": "4 S (2 at 2.14 and 2 at 2.15 Å) [SiS₄ tetrahedron, angles 105 to 111°]", "S1": "1 Si at 2.15 Å, 2 Cu at 2.31 Å and 1 Cd at 2.54 Å", "S2": "1 Si at 2.15 Å, 2 Cu at 2.30 Å and 1 Cd at 2.54 Å", "S3": "1 Si at 2.14 Å, 2 Cu at 2.29 and 2.32 Å and 1 Cd at 2.56 Å"}, "shortest_distances_of_other_pairs_Å": {"Cu–Cd": 3.63, "Cu–Si": 3.7, "Cd–Si": 3.77, "Cu–Cu": 3.78}, "lowest_mixture_of_other_formulas": [{"formula": "Cu5Si2S7", "space_group": "C2", "share_of_atoms": 0.625, "formation_energy_eV_per_atom": -0.55, "structure_is_by_analogy": true}, {"formula": "Cd4SiS6", "space_group": "Cc", "share_of_atoms": 0.344, "formation_energy_eV_per_atom": -0.811, "structure_is_from": "the Materials Project"}, {"formula": "Cu4Si", "space_group": "P2_13", "share_of_atoms": 0.022, "formation_energy_eV_per_atom": -0.081, "structure_is_from": "our own calculations"}, {"formula": "Cu", "share_of_atoms": 0.009}], "energy_above_that_mixture_meV_per_atom": -17}, "measured": ["The measured optical gap is 2.52 eV, at an unstated temperature, by diffuse reflectance spectroscopy, taken here to be of the form with space group Pmn2_1 (Treece et al., Acta Crystallographica Section C Structural Chemistry, 2023).", "Measured: band gap 2.45 eV (orthorhombic).", "Measured: density 4.27 g/cm³ (orthorhombic, X-ray density).", "Measured: density 4.258 g/cm³ (wurtz-stannite, 300 K, X-ray).", "Measured: volume 19.24 Å³/atom (diffraction)."], "structure": {"cell": {"a": 7.611, "b": 6.44, "c": 6.239}, "sites": [["Cu", "4b", 0.2484, 0.1752, 0], ["Cd", "2a", 0, 0.3468, 0.4969], ["Si", "2a", 0, 0.6809, 0.9934], ["S", "2a", 0, 0.359, 0.9042], ["S", "2a", 0, 0.7086, 0.3361], ["S", "4b", 0.2238, 0.8405, 0.8653]], "relaxed_in": "r²SCAN", "before_relaxation": {"source": "a calculated one from the Materials Project", "space_group": "Pmn2_1", "cell": {"a": 7.661, "b": 6.495, "c": 6.284}, "sites": [["Cu", "4b", 0.2482, 0.1756, 0], ["Cd", "2a", 0, 0.349, 0.497], ["Si", "2a", 0, 0.6812, 0.993], ["S", "2a", 0, 0.3594, 0.9047], ["S", "2a", 0, 0.7099, 0.3356], ["S", "4b", 0.2239, 0.8411, 0.8655]]}}, "notes_on_the_results": {"notes": ["Through its 4 S, Cu shares corners with 4 Cu (Cu–S–Cu 110 to 113°), 4 Cd and 4 Si. Through its 4 S, Cd shares corners with 8 Cu and 4 Si. Through its 4 S, Si shares corners with 8 Cu and 4 Cd.", "The Cu₅Si₂S₇ in the mixture lies 8 meV per atom below a measured form, which is in space group Cc (COD 2107232).", "The relaxed crystal is itself among the listed phases, one from the Materials Project, and the Materials Project or the COD lists a sample in its space group.", "No moments survive from a start with parallel spins.", "The band gap is direct, at Γ."]}, "run_times": {"relaxation_and_ground_state": ["r²SCAN single point, 2 runs (16 atoms): 42 s (36 k-points, spin-polarised) and 49 s (120 k-points) on 4 vCPUs (Intel Xeon).", "r²SCAN relaxation (16 atoms, 36 k-points, 5 steps): 17 s on 4 vCPUs (AMD EPYC).", "r²SCAN single point with band energies (16 atoms, 36 k-points, bands at 72 k-points): 19 s on 16 vCPUs (Intel Xeon).", "r²SCAN single point with band energies (16 atoms, 36 k-points, bands at 4 k-points): 21 s on 4 vCPUs (Intel Xeon).", "Together these used 14 vCPU-minutes."]}}